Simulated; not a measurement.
{"formula": "K2CdNpSe4", "space_group": "P2/m", "property": "effective masses", "method": {"name": "r²SCAN+rVV10 without spin–orbit coupling or phonons, as the bare bands' conductivity masses, averaged over each edge's carriers at 300 K", "program": "The DFT code and BoltzTraP2 26.3.1", "known_error": "We have no test on magnets or on bands as narrow as its electrons', whose masses depend strongly on the functional, and whose real carriers often hop as small polarons."}, "notes": ["A carrier's mass is the harmonic mean over directions.", "The distance to the next band is the least at one k-point, among the states within 0.1 eV of the edge.", "The moments are held in their order, which a real crystal may have lost at 300 K. Another order, even of nearly the same energy, can halve or double a heavy mass.", "Values are capped at 50 mₑ. A heavier mass is only rough, and the interpolation's noise can make it far too light.", "In reality an actinide's 5f bands are much changed by spin–orbit coupling and by correlation, which are left out, so the figures for any edge that is made of them are only a rough guide.", "The remaining notes are on the crystal's structure and ground state.", "A partly filled 5f shell has several states in r²SCAN, and a calculation can end in one that is up to 0.1 eV per atom above the lowest, with another gap and another ranking of the magnetic orders.", "The ground state's moments on neptunium are the spins alone, without the orbital moments that spin–orbit coupling brings. The real moments on neptunium, and their order, may be quite different, or they may vanish.", "r²SCAN puts the filled 5f levels of neptunium too high and the empty ones too low, so the real gap may be much wider than r²SCAN's.", "r²SCAN+rVV10 can choose the wrong magnetic order, or give one to a crystal that really has none."], "caution": "Some of these results are doubtful; see the notes after them.", "values": {"electron_mass_mₑ": 14, "electron_masses_by_direction_mₑ": {"along b": 4.9, "at 4° from [10−1]": "over 50", "at 3° from [101]": "over 50"}, "electron_density_of_states_mass_mₑ": 13, "effective_density_of_conduction_states_at_300_K_per_cm3": 1.2e+21, "distance_to_the_next_conduction_band_of_its_spin_eV": 0.04, "hole_mass_mₑ": 1.1, "hole_masses_by_direction_mₑ": {"along b": 0.42, "at 4° from the normal to the bc plane": 5.5, "at 4° from c": 13}, "hole_density_of_states_mass_mₑ": 1.9, "effective_density_of_valence_states_at_300_K_per_cm3": 6.6e+19, "distance_to_the_next_valence_band_of_its_spin_eV": 0.23}, "structure": {"cell": {"a": 7.138, "b": 4.193, "c": 7.969, "beta": 108.51}, "sites": [["K", "1a", 0, 0, 0], ["K", "1e", 0.5, 0.5, 0], ["Cd", "1f", 0, 0.5, 0.5], ["Np", "1g", 0.5, 0, 0.5], ["Se", "2m", 0.237, 0, 0.7001], ["Se", "2n", 0.2722, 0.5, 0.2879]], "relaxed_in": "r²SCAN+rVV10", "starting_structure": "a calculated one from the Alexandria database"}, "ground_state": {"method": "r²SCAN+rVV10", "program": "dft", "energy_above_hull_meV_per_atom": 23, "magnetic_order": "antiferromagnetic", "kind_of_order_is_decided_in_this_method": false}, "notes_on_the_results": {"notes": ["Electrons: 4.89 mₑ along b, 86 at 4° from [10−1] and 170 at 3° from [101], with a harmonic mean of 13.5. Their density-of-states mass, with all bands and valleys, is 13.3 mₑ. At the edge's own wavevector, the next band of its spin lies 0.07 eV higher. Among the states within 0.1 eV of the edge, that vertical distance falls to about 0.04 eV.", "The gap of these bands, 0.89 eV, is well under HSE06's, 1.71, so their edges may be other states than the real ones, or have other shapes.", "The magnetic cell is twice as large as the crystal's primitive cell. That folds the bands, so the next band can be the same one, brought from another wavevector.", "The remaining notes are on the crystal's structure and ground state.", "The magnetic order is undecided, since the lowest states are too close to rank with confidence.", "The gap depends on the order: in r²SCAN+rVV10 and on the same k-points, another state, with a net moment of 3.0 μB per formula unit, has a gap that is 0.16 eV narrower."]}, "run_times": {"this_property": ["r²SCAN+rVV10 single point with band energies, 7 runs (16 atoms, 100 k-points, spin-polarised): from 1.9 min (bands at 39 k-points) to 10 min (bands at 320 k-points) on 16 vCPUs (Intel Xeon), summing to 38 min.", "BoltzTraP2, band interpolation and Boltzmann transport (16 atoms, 12 bands, 518 irreducible k-points): 4 s on 4 vCPUs (AMD EPYC).", "Together these used 10 vCPU-hours."]}}